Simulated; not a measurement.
{"formula": "YTaO4", "space_group": "P2_1/c", "property": "surface energy and band edges", "of": {"face": "(0 1 0)", "termination": "O, with O at 0.28 Å and YTa at 1.07 Å beneath it as cut"}, "method": {"name": "r²SCAN on a slab, with HSE06 for the band edges that are marked so", "program": "dft", "known_error": "In our tests on ten faces, ionisation energies were on average 0.4 eV off in HSE06 and 0.8 in r²SCAN, and up to 1.1 and 1.7 too low (MgO), and seven faces' affinities 0.3 and 0.4 eV off on average, and up to 0.9 and 1.2; the surface energy is untested."}, "notes": ["The cut breaks 6.3 Ta–O (2.04 Å) and 6.3 Y–O (2.21 Å) bonds per nm², for the two new faces together.", "The slab is bare and stoichiometric. A learned potential (PET-OMat) chose its cut and starting positions, from which r²SCAN relaxed it, with its middle held. A reconstruction may have been missed.", "The values leave out spin–orbit coupling.", "The remaining notes are on the crystal's structure and ground state.", "In a wide-gap oxide of Ti, V, Nb, Ta, Mo or W, the gap in r²SCAN is typically 0 to 15% below the measured edge of absorption, by our tests."], "caution": "The crystal's structure or ground state is in some doubt; see the notes after the results.", "values": {"surface_energy_J_per_m2": 1.14, "ionisation_energy_eV": 7.58, "electron_affinity_eV": 4.31, "ionisation_energy_hse06_eV": 8.33, "electron_affinity_hse06_eV": 4.03, "gap_at_face_eV": 3.27, "tensile_surface_stress_averaged_over_directions_N_per_m": 1.1, "outer_atoms_move_out_from_slab_middle_A": {"O": -0.11}}, "structure": {"cell": {"a": 5.847, "b": 4.958, "c": 5.769, "beta": 110.11}, "sites": [["Y", "2a", 0, 0, 0], ["Ta", "2d", 0.5, 0, 0.5], ["O", "4e", 0.1766, 0.1584, 0.3821], ["O", "4e", 0.3793, 0.715, 0.6844]], "relaxed_in": "r²SCAN", "starting_structure": "a calculated one from the Alexandria database", "slab": {"atoms": 60, "thickness_A": 24.8, "surface_cell": {"a": 5.77, "b": 5.85, "gamma": 110.1}}}, "ground_state": {"method": "r²SCAN", "program": "dft", "energy_above_hull_meV_per_atom": 83, "magnetic_order": "none"}, "notes_on_the_results": {"notes": ["The remaining notes are on the crystal's structure and ground state.", "The crystal lies 83 meV per atom above another structure of this formula, a measured one (COD 1535553) in space group P2/c."]}, "run_times": {"this_property": ["The learned potential PET-OMat, first guess at the structure, which DFT may not use (12 atoms): 13 s on 4 vCPUs (AMD EPYC).", "The learned potential PET-OMat, screening and relaxations of candidate slabs, 3 runs (at most 128 atoms): from 40 s (1 face) to 11 min (12 faces) on 16 vCPUs, summing to 13 min.", "r²SCAN relaxation in a fixed cell, 6 runs (cell with vacuum): from 9 s (24 atoms, 12 k-points, 6 steps) to 50 s (60 atoms, 9 k-points, 8 steps) on 16 vCPUs, summing to 2.5 min.", "r²SCAN single point, 5 runs (cell with vacuum): from 13 s (36 atoms, 12 k-points) to 52 s (60 atoms, 16 k-points) on 16 vCPUs, summing to 2.3 min.", "r²SCAN single point, 7 runs: from 16 s (12 atoms, 84 k-points) to 69 s (36 atoms, 9 k-points, cell with vacuum) on 4 vCPUs (Intel Xeon), summing to 4.4 min.", "r²SCAN single point with band energies, 3 runs (cell with vacuum): from 43 s (36 atoms, 20 k-points, bands at 28 k-points) to 77 s (60 atoms, 12 k-points, bands at 20 k-points) on 16 vCPUs, summing to 2.8 min.", "r²SCAN single point with band energies, 2 runs (12 atoms, bands at 1 k-point): 8 s (36 k-points) and 9 s (75 k-points) on 4 vCPUs (Intel Xeon).", "HSE06 single point, 4 runs: from 6 s (12 atoms, 36 k-points) to 42 s (36 atoms, 9 k-points, cell with vacuum) on 16 vCPUs, summing to 1.8 min.", "Together these used 6.3 vCPU-hours.", "These runs were for 3 cuts of its faces together."]}}